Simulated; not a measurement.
{"formula": "Ba2NiRhSn4", "space_group": "Amm2", "property": "orbital make-up of the electronic states", "method": {"name": "r²SCAN, with Löwdin's projections of the states", "program": "our DFT code", "known_error": "In our tests on 61 crystals, our DFT code and VASP agreed within 0.05 eV on a centre and 1 point on a share nine times in ten, but another choice of orbitals often changes a share by 10 to 60% of itself, and typically moves a centre by 0.1 eV, or by 0.3 for an early metal's d and 0.7 for a metal's p."}, "notes": ["Our DFT code projects the states on free atoms' orbitals, made orthogonal by Löwdin's method, and our own script averages over energy, so counts and shares are approximate.", "A shell's centre is the mean energy of the middle 80% of its filled states, over all its element's atoms, and its marks are the means around their 10% and 90% points. Its count includes its share of the bonds, so a formally empty shell has one too.", "Energies are from the Fermi level, and states are counted down to −12 eV, or −17 for Ba 5p, Sn 5s and Sn 5p. A shell may have gaps between its marks, so its centre is a mean and needn't be a level. Weight in a distant band can pull a mark far out, and the centre too.", "Densities of states are of both spins, and are converged to about 5%, except beside narrow peaks and in dips. Those at the Fermi level are averaged over about 0.1 eV, so beside a steep edge they take in its tail.", "The rest of the states lies in shells that aren't named, such as most elements' outer s, or in no orbital, as between the atoms. Most metals' empty p shells aren't projected on, so their neighbours' counts and shares take in part of that weight.", "The empty d shell of Ba is projected on for the shares, and not for the counts.", "The d shell of Ba is wide enough to take in part of the neighbours' states, so its weight at the Fermi level can be too high.", "These states are calculated without spin–orbit coupling, which would split Ba 5p and Sn 5p."], "structure": {"cell": {"a": 7.61, "b": 4.336, "c": 12.818}, "sites": [["Ba", "2a", 0, 0, 0], ["Ba", "2b", 0.5, 0, 0.1013], ["Ni", "2a", 0, 0, 0.2705], ["Rh", "2b", 0.5, 0, 0.8313], ["Sn", "4c", 0.1933, 0, 0.719], ["Sn", "4c", 0.2988, 0, 0.3801]], "relaxed_in": "r²SCAN", "starting_structure": "a calculated one from the Open Quantum Materials Database"}, "values": {"filled_shells": {"Ba 5p": {"electrons_per_atom": 6.0, "centre_eV": -13.96, "lower_mark_eV": -14.3, "upper_mark_eV": -13.5}, "Ni 3d": {"electrons_per_atom": 9.0, "centre_eV": -1.63, "lower_mark_eV": -2.6, "upper_mark_eV": -0.8}, "Rh 4d": {"electrons_per_atom": 8.6, "centre_eV": -2.24, "lower_mark_eV": -4.0, "upper_mark_eV": -0.9}, "Sn 5s": {"electrons_per_atom": 1.5, "centre_eV": -7.33, "lower_mark_eV": -9.6, "upper_mark_eV": -2.8}, "Sn 5p": {"electrons_per_atom": 3.0, "centre_eV": -2.73, "lower_mark_eV": -6.8, "upper_mark_eV": -0.6}}, "states_at_the_fermi_level_per_eV_per_atom": 0.46, "mean_states_per_eV_per_atom_in_ranges_from_the_fermi_level": {"−1.5 to 0 eV": 0.84, "−0.3 to 0 eV": 0.46, "0 to 0.3 eV": 0.44, "0 to 1.5 eV": 0.39}, "shares_at_the_fermi_level_percent": {"Sn 5p": 41, "Ba 5d": 20, "Rh 4d": 14, "Ni 3d": 14, "Sn 5s": 4, "the rest": 6}, "states_at_the_fermi_level_per_eV_per_atom_of_its_element": {"Ba 5d": 0.36, "Ni 3d": 0.52, "Rh 4d": 0.53, "Sn 5s": 0.038, "Sn 5p": 0.38}}, "ground_state": {"method": "r²SCAN", "program": "our DFT code", "energy_above_hull_meV_per_atom": 16, "magnetic_order": "none"}, "notes_on_the_results": {"notes": ["Within 1.5 eV of the Fermi level the density of states, per eV and atom and averaged over about 0.1 eV, is highest (1.59) at −1.45 eV. It stays above half of that from −2.28 to −0.73 eV, which reaches beyond those 1.5 eV. Within 1.5 eV of the Fermi level it is lowest (0.27) at +1.10 eV."]}, "run_times": {"this_property": ["Our DFT code, r²SCAN single point with density of states, 2 runs (8 atoms, 405 k-points, 2,304-point k-mesh for the density of states): 64 to 68 s each on 16 vCPUs (AMD EPYC).", "Of these, the runs added for the analysis of the shells (methods run: r²SCAN) used 17 vCPU-minutes.", "Of these, the runs added for the analysis of the Fermi level (methods run: r²SCAN) used 18 vCPU-minutes.", "A calculation may also rest on runs that weren't added for it."]}}